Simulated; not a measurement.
{"formula": "Ta2VGa2", "space_group": "P4/mbm", "property": "electric field gradients and quadrupole couplings", "method": {"name": "r²SCAN", "program": "dft", "known_error": "In our tests on 74 crystals, 83 quadrupole couplings of various elements lay typically 10% from the measured ones, and within 25% four times in five, though small ones can be far off."}, "notes": ["The gradients are for atoms at rest. Vzz is the tensor's principal value of largest size. A coupling is the size of eQVzz/h, for the isotope's tabulated quadrupole moment Q (Stone, IAEA, INDC(NDS)-0833, 2021).", "Spin–orbit coupling is left out, which can move the gradients at and beside Ta. In our tests it moved some heavy elements' by next to nothing, and Bi's in Bi₂Se₃ by over half."], "caution": "Some of these results are doubtful; see the notes after them.", "structure": {"cell": {"a": 6.637, "c": 3.564}, "sites": [["Ta", "4g", 0.1742, 0.6742, 0], ["V", "2b", 0, 0, 0.5], ["Ga", "4h", 0.3708, 0.8708, 0.5]], "relaxed_in": "r²SCAN", "starting_structure": "a calculated one from the Alexandria database"}, "values": {"sites": {"Ta": {"Vzz_1e21_V_per_m2": 4.66, "asymmetry": 0.11, "isotope": "181Ta", "quadrupole_coupling_size_MHz": 357, "highest_NQR_line_MHz": 76.5}, "V": {"Vzz_1e21_V_per_m2": 1.38, "asymmetry": 0.0, "isotope": "51V", "quadrupole_coupling_size_MHz": 1.73, "highest_NQR_line_MHz": 0.371}, "Ga": {"Vzz_1e21_V_per_m2": -1.92, "asymmetry": 0.67, "Vzz_axis": "at right angles to c", "isotope": "69Ga", "quadrupole_coupling_size_MHz": 7.93, "highest_NQR_line_MHz": 4.25}}}, "ground_state": {"method": "r²SCAN", "program": "dft", "energy_above_hull_meV_per_atom": 70, "magnetic_order": "none"}, "notes_on_the_results": {"notes": ["By Löwdin's projections, Ga's p orbital along the axis of Vzz holds 0.94 electrons, and the two across it 0.85 each on average. These counts move charge from anions to cations, so they compare only between sites with like neighbours, and to about 0.03 electron. In our tests an imbalance of under 0.2 electron followed the gradient poorly.", "At Ta and V, a coarser mesh of k-points may change the gradient by up to a quarter, or by 0.04 × 10²¹ V/m² where it is small."]}, "run_times": {"this_property": ["r²SCAN single point with electric field gradients (10 atoms, 2,430 k-points): 18 s on 16 vCPUs (AMD EPYC).", "r²SCAN single point with electric field gradients (10 atoms, 1,152 k-points): 32 s on 4 vCPUs (AMD EPYC).", "r²SCAN single point (10 atoms, 576 k-points): 29 s on 4 vCPUs (AMD EPYC).", "Together these used 8.9 vCPU-minutes."]}}